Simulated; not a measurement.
{"formula": "Ba2Mg2Sb3", "space_group": "C2/m", "property": "relaxed structure and formation energy", "method": {"name": "r²SCAN+rVV10", "program": "dft"}, "notes": ["A learned potential took the relaxation's first steps, and DFT finished it. No distortion of lower symmetry was looked for, except any that an order of spins or orbitals brings, so the crystal may be unstable against one.", "The values with spin–orbit coupling rest on a further run, with no atom moved. All the others leave it out.", "The hull is built from a list of measured and predicted phases of these elements, in the same method. Most of those were relaxed by a learned potential and then loosely by DFT, which in a few left the potential's cell as it was.", "A label such as Ba1 counts that element's sites, in the structure's order.", "The formation energy is relative to bcc Ba, hcp Mg and rhombohedral Sb.", "Our list of phases has no other structure of this formula, so none was compared."], "caution": "Some of these results are doubtful; see the notes after them.", "structure": {"cell": {"a": 18.174, "b": 4.817, "c": 13.476, "beta": 126.14}, "sites": [["Ba", "4i", 0.1088, 0, 0.4554], ["Ba", "4i", 0.2327, 0, 0.8346], ["Mg", "4i", 0.0855, 0, 0.1526], ["Mg", "4i", 0.4636, 0, 0.1847], ["Sb", "4i", 0.111, 0, 0.9598], ["Sb", "4i", 0.3466, 0, 0.6992], ["Sb", "4i", 0.4252, 0, 0.3727]], "relaxed_in": "r²SCAN+rVV10", "before_relaxation": {"source": "a calculated one from the Alexandria database", "space_group": "C2/m", "cell": {"a": 18.348, "b": 4.869, "c": 13.622, "beta": 126.2}, "sites": [["Ba", "4i", 0.1071, 0, 0.4532], ["Ba", "4i", 0.2331, 0, 0.8354], ["Mg", "4i", 0.0861, 0, 0.153], ["Mg", "4i", 0.4641, 0, 0.1851], ["Sb", "4i", 0.1109, 0, 0.9595], ["Sb", "4i", 0.3456, 0, 0.6985], ["Sb", "4i", 0.4245, 0, 0.3723]]}}, "values": {"formation_energy_eV_per_atom": -1.034, "energy_above_hull_meV_per_atom": 0, "cohesive_energy_eV_per_atom": 3.39, "band_gap_eV": 0.47, "gap_is_direct": false, "least_direct_gap_eV": 0.54, "density_g_per_cm3": 4.8, "volume_Å3_per_atom": 34.02, "magnetic_order": "none", "formation_energy_with_spin_orbit_eV_per_atom": -1.035, "band_gap_with_spin_orbit_eV": 0.45, "least_direct_gap_with_spin_orbit_eV": 0.51, "dimensions_of_bonding": 3, "is_polar": false, "nearest_neighbours_Å": {"Mg–Sb": 2.82, "Sb–Sb": 2.86, "Ba–Sb": 3.47}, "neighbours": {"Ba1": "7 Sb at 3.57 to 3.71 Å and 3 Mg (2 at 3.84 and 1 at 3.85 Å)", "Ba2": "6 Sb at 3.47 to 3.52 Å and 5 Mg (2 at 4.01, 1 at 4.06 and 2 at 4.18 Å)", "Mg1": "4 Sb (3 at 2.90 and 1 at 2.94 Å), 3 Mg (1 at 3.39 and 2 at 3.47 Å) and 3 Ba (1 at 3.85 and 2 at 4.01 Å)", "Mg2": "4 Sb (1 at 2.82, 2 at 2.88 and 1 at 3.00 Å), 2 Mg at 3.47 Å and 5 Ba (2 at 3.84, 1 at 4.06 and 2 at 4.18 Å)", "Sb1": "4 Mg (2 at 2.88, 1 at 2.90 and 1 at 2.94 Å) and 3 Ba (1 at 3.48 and 2 at 3.50 Å)", "Sb2": "3 Mg (1 at 2.82 and 2 at 2.90 Å) and 4 Ba (1 at 3.47, 1 at 3.57 and 2 at 3.58 Å)", "Sb3": "1 Sb at 2.86 Å, 1 Mg at 3.00 Å and 6 Ba (2 at 3.52, 2 at 3.64 and 2 at 3.71 Å)"}, "lowest_mixture_of_other_formulas": [{"formula": "Ba3Mg2Sb4", "space_group": "C2/m", "share_of_atoms": 0.643, "formation_energy_eV_per_atom": -1.076, "structure_is_from": "OQMD"}, {"formula": "BaMg2Sb2", "space_group": "P-3m1", "share_of_atoms": 0.357, "formation_energy_eV_per_atom": -0.958, "structure_is_from": "the Materials Project"}], "energy_above_that_mixture_meV_per_atom": 0}, "notes_on_the_results": {"notes": ["With a gap as narrow as this crystal's, r²SCAN+rVV10 can put the wrong valley lowest, as it does in Ge.", "The relaxed crystal is itself among the listed phases, one from Alexandria.", "No moments survive from a start with parallel spins.", "The band gap is indirect, from the zone-boundary point k = (1, 0, 0) to the zone-boundary point k = (1, 0, −0.5). At their nearest, the two edges' k-points lie 0.29 Å⁻¹ apart. The least direct gap lies at a point near k = (0.58, 0, 0.02). Here k is in the reciprocal axes of the conventional cell.", "In r²SCAN+rVV10, a gap as narrow as this crystal's is often half the real one, or less."], "on_the_method": {"known_error": "On compounds with a large volume per atom in our tests, it missed measured formation enthalpies by 0.06 eV per atom and volumes by 1.7% on average. Its competing phases and elements may have used any of our builds. Put on one zero, their energies agreed within 0.13 meV per atom in nine of ten, but about one magnetic run in fifty ended in another state."}}, "run_times": {"relaxation_and_ground_state": ["The learned potential PET-MAD, first guess at the structure, which DFT may not use (14 atoms): 10 s on 4 vCPUs (Intel Xeon).", "r²SCAN+rVV10 single point, 2 runs (14 atoms): 15 s (30 k-points) and 18 s (20 k-points, spin-polarised) on 4 vCPUs (AMD EPYC).", "r²SCAN+rVV10 single point (14 atoms, 80 k-points): 9 s on 16 vCPUs (AMD EPYC).", "r²SCAN+rVV10 relaxation (14 atoms, 40 k-points, 6 steps): 14 s on 16 vCPUs (AMD EPYC).", "r²SCAN+rVV10 single point with band energies, 3 runs (14 atoms, 60 k-points): from 11 s (bands at 22 k-points) to 22 s (bands at 89 k-points) on 16 vCPUs (AMD EPYC), summing to 45 s.", "r²SCAN+rVV10+SOC single point with band energies (14 atoms, 30 k-points, bands at 12 k-points): 21 s on 16 vCPUs (AMD EPYC).", "Together these used 27 vCPU-minutes."]}}